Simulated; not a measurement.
{"formula": "MnICl", "space_group": "P2_1/c", "property": "magnetic ground state among collinear orders", "method": {"name": "r²SCAN+U+rVV10 (U = 1.7 eV on Mn)", "program": "dft", "known_error": "On oxides and halides with a U in our tests, it told rightly whether a magnet has a net moment or is an antiferromagnet in 158 of 184, missed measured ordered moments by 0.3 μB on average, and gave an order to 10 of 11 that really have none. Its competing phases and elements may have used any of our builds. Put on one zero, their energies agreed within 0.13 meV per atom in nine of ten, but about one magnetic run in fifty ended in another state."}, "notes": ["The moments are spins alone, and a site's is that within a sphere whose radius is about 0.4 of its atom's shortest bond.", "The values with spin–orbit coupling rest on a further run, with no atom moved and the spins started along c. All the others leave it out.", "In our tests on five chlorides and bromides, the gap in r²SCAN with a U was up to 1.5 eV too narrow."], "caution": "Some of these results are doubtful; see the notes after them.", "structure": {"cell": {"a": 6.739, "b": 7.774, "c": 6.783, "beta": 96.7}, "sites": [["Mn", "4e", 0.0067, 0.1255, 0.2403], ["I", "4e", 0.2687, 0.1141, 0.6127], ["Cl", "4e", 0.1886, 0.6325, 0.6064]], "relaxed_in": "r²SCAN+U+rVV10 (U = 1.7 eV on Mn)", "starting_structure": "a calculated one from the Alexandria database"}, "values": {"magnetic_order": "antiferromagnetic", "kind_of_order_is_decided_in_this_method": true, "net_moment_μB_per_formula_unit": 0.0, "site_moments_μB": {"Mn": [4.49, -4.49], "I": [0.06, -0.06], "Cl": [0.07, -0.07]}, "with_spin_orbit": {"sizes_of_spin_moments_μB": {"Mn": 4.49}}, "without_it_on_the_same_k_points": {"sizes_of_spin_moments_μB": {"Mn": 4.49}}, "list_of_orders": [{"order": "the ground state's order (spins opposed in none of the Mn–Mn pairs at 3.79 Å, none at 3.90 Å, half at 6.75 Å and none at 6.78 Å)", "energy_meV_per_magnetic_atom": -0.8}, {"order": "parallel spins", "energy_meV_per_magnetic_atom": 0}, {"order": "spins opposed in none of the Mn–Mn pairs at 3.79 Å, half at 3.90 Å, 1/4 at 6.75 Å and all at 6.78 Å", "energy_meV_per_magnetic_atom": 0.3}, {"order": "spins opposed in none of the Mn–Mn pairs at 3.79 Å, half at 3.90 Å, 3/4 at 6.75 Å and all at 6.78 Å", "energy_meV_per_magnetic_atom": 0.5}, {"order": "spins opposed in all of the Mn–Mn pairs at 3.79 Å, half at 3.90 Å, 3/4 at 6.75 Å and all at 6.78 Å", "energy_meV_per_magnetic_atom": 1.3}]}, "ground_state": {"method": "r²SCAN+U+rVV10", "program": "dft", "energy_above_hull_meV_per_atom": 19}, "notes_on_the_results": {"notes": ["By their coarse meshes of k-points, the list's energies can be several meV off.", "Spins are parallel out to 6.67 Å, and opposed in half of the Mn–Mn pairs at 6.75 Å and in none at 6.78 Å. The spins form alternating (100) layers, 6.7 Å apart.", "This is the lowest state found from 18 collinear starts. The list's distances and energies, per Mn, are from rougher runs with fewer k-points, on the structure relaxed from parallel spins. With the full k-points, and relaxed only where that promised a gain, this state lies 0.8 meV per Mn below parallel spins. Relaxing this order promised next to no gain, so its structure is the one to which the parallel start relaxed. The list leaves out further states, from +1.3 up."]}}